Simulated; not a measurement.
{"formula": "Cs4U3Mo3O20", "space_group": "P1", "property": "elastic stiffness", "method": {"name": "r²SCAN, from the stresses under strains of about 1% with the atoms relaxed, at 0 K", "program": "dft", "known_error": "In our tests of r²SCAN on semiconductors and insulators without moments, the bulk modulus was typically 6% from the measured one (167 crystals), and the shear modulus 4%, mostly too high (57)."}, "notes": ["The constants are the independent ones, in Voigt's notation, with x along a and y in the plane of a and b.", "The first three moduli are a polycrystal's, as Hill's means of Reuss's and Voigt's bounds, and they give the sound speeds and the Debye temperature. The hydrostatic bulk modulus is a single crystal's, in the limit of zero pressure. The minimum conductivity is Cahill's estimate of what vibrations alone would carry in the same solid fully disordered, at high temperature, and isn't the crystal's.", "An elastically stable crystal can still have unstable vibrations.", "The values leave out spin–orbit coupling.", "The remaining notes are on the crystal's structure and ground state.", "Where empty 5f levels set the gap, that in r²SCAN can be far narrower than a hybrid functional's, and we haven't tested it against measurement.", "With spin–orbit coupling a gap in r²SCAN is usually too narrow, so it needn't be nearer the real one than the gap without."], "structure": {"cell": {"a": 7.633, "b": 7.928, "c": 9.792, "alpha": 79.46, "beta": 81.96, "gamma": 87.88}, "sites": [["Cs", "1a", 0, 0, 0], ["Cs", "1a", 0.0064, 0.5317, 0.7733], ["Cs", "1a", 0.2085, 0.4606, 0.2383], ["Cs", "1a", 0.8819, 0.0128, 0.48], ["U", "1a", 0.4981, 0.7667, 0.8788], ["U", "1a", 0.5039, 0.2787, 0.8893], ["U", "1a", 0.5351, 0.5974, 0.5327], ["Mo", "1a", 0.3751, 0.0925, 0.6117], ["Mo", "1a", 0.4361, 0.9431, 0.2331], ["Mo", "1a", 0.7227, 0.4713, 0.1724], ["O", "1a", 0.1501, 0.0977, 0.6688], ["O", "1a", 0.2081, 0.9353, 0.2774], ["O", "1a", 0.2651, 0.7122, 0.9249], ["O", "1a", 0.2712, 0.3235, 0.9421], ["O", "1a", 0.2995, 0.5994, 0.524], ["O", "1a", 0.387, 0.1261, 0.43], ["O", "1a", 0.4188, 0.0375, 0.8454], ["O", "1a", 0.4739, 0.8719, 0.6377], ["O", "1a", 0.4827, 0.7973, 0.114], ["O", "1a", 0.4897, 0.2866, 0.6333], ["O", "1a", 0.5085, 0.1439, 0.1289], ["O", "1a", 0.5221, 0.5465, 0.7619], ["O", "1a", 0.5686, 0.8458, 0.3652], ["O", "1a", 0.5768, 0.4776, 0.3325], ["O", "1a", 0.5969, 0.4878, 0.0239], ["O", "1a", 0.7331, 0.8158, 0.8362], ["O", "1a", 0.7382, 0.2353, 0.846], ["O", "1a", 0.7732, 0.6018, 0.5275], ["O", "1a", 0.8536, 0.2868, 0.1945], ["O", "1a", 0.8693, 0.6388, 0.1403]], "relaxed_in": "r²SCAN", "starting_structure": "a measured one from the Crystallography Open Database"}, "values": {"bulk_modulus_GPa": 30.2, "shear_modulus_GPa": 15.0, "young_modulus_GPa": 38.5, "poisson_ratio": 0.29, "elastically_stable": true, "elastic_constants_GPa": {"C11": 46.7, "C12": 14.2, "C13": 16.1, "C22": 68.3, "C23": 28.6, "C33": 73.4, "C44": 21.7, "C55": 11.0, "C66": 8.4, "C14": -0.3, "C15": 5.4, "C16": 0.3, "C24": -8.4, "C25": 6.1, "C26": 0.1, "C34": -8.4, "C35": 11.2, "C36": -0.3, "C45": -1.2, "C46": 1.6, "C56": -0.9}, "density_g_per_cm3": 5.34, "hydrostatic_bulk_modulus_GPa": 26.4, "bulk_modulus_bounds_GPa": [26.4, 34.0], "shear_modulus_bounds_GPa": [13.1, 16.9], "universal_anisotropy_index": 1.7, "bulk_over_shear_modulus": 2.02, "young_moduli_along_x_y_z_GPa": [41.0, 54.1, 52.0], "linear_compressibilities_along_x_y_z_per_TPa": [17.8, 9.6, 10.5], "longitudinal_sound_speed_km_per_s": 3.07, "transverse_sound_speed_km_per_s": 1.67, "mean_sound_speed_km_per_s": 1.87, "debye_temperature_K": 208, "minimum_lattice_thermal_conductivity_W_per_m_K": 0.5}, "ground_state": {"method": "r²SCAN", "program": "dft", "energy_above_hull_meV_per_atom": 0, "magnetic_order": "none"}, "run_times": {"this_property": ["r²SCAN relaxation in a fixed cell for the elastic constants, 8 runs (30 atoms, 40 k-points): from 85 s (2 steps) to 6.9 min (12 steps) on 16 vCPUs (AMD EPYC), summing to 42 min.", "r²SCAN relaxation in a fixed cell for the elastic constants, 4 runs (30 atoms, 40 k-points): from 29 s (10 steps) to 37 s (14 steps) on one H100 GPU, summing to 2.2 min.", "r²SCAN relaxation in a fixed cell for the elastic constants (30 atoms, 40 k-points, 13 steps): 12 min on 4 vCPUs (AMD EPYC 9R45).", "Together these used 12 vCPU-hours and 2.2 min of an H100."]}}